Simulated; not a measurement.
{"formula": "KLaHgSe3", "space_group": "Cmcm", "property": "electric field gradients and quadrupole couplings", "method": {"name": "r²SCAN+rVV10", "program": "dft", "known_error": "These runs use's own PAW data, which differ from the ground state's."}, "notes": ["The gradients are for atoms at rest. Vzz is the tensor's principal value of largest size. A coupling is the size of eQVzz/h, for the isotope's tabulated quadrupole moment Q (Stone, IAEA, INDC(NDS)-0833, 2021). A site's number counts its element's sites in the structure's order.", "Spin–orbit coupling is left out, which can move the gradients at and beside Hg. In our tests it moved some heavy elements' by next to nothing, and Bi's in Bi₂Se₃ by over half.", "We haven't compared a gradient at Hg with measurement, so the known error doesn't cover it.", "The remaining notes are on the crystal's structure and ground state.", "The gap in r²SCAN+rVV10 is typically 20 to 30% too narrow, by our tests.", "With spin–orbit coupling a gap in r²SCAN+rVV10 is usually too narrow, so it needn't be nearer the real one than the gap without."], "caution": "Some of these results are doubtful; see the notes after them.", "values": {"sites": {"K": {"Vzz_1e21_V_per_m2": -0.37, "asymmetry": 0.9, "isotope": "39K", "quadrupole_coupling_size_MHz": 0.542, "highest_NQR_line_MHz": 0.305}, "La": {"Vzz_1e21_V_per_m2": 5.56, "asymmetry": 0.46, "isotope": "139La", "quadrupole_coupling_size_MHz": 27.7, "highest_NQR_line_MHz": 5.81}, "Hg": {"Vzz_1e21_V_per_m2": -18.9, "asymmetry": 0.33, "Vzz_axis": "along c", "isotope": "201Hg", "quadrupole_coupling_size_MHz": 177, "highest_NQR_line_MHz": 90.2}, "Se1": {"Vzz_1e21_V_per_m2": -17.1, "asymmetry": 0.8}, "Se2": {"Vzz_1e21_V_per_m2": 28.3, "asymmetry": 0.01}}}, "structure": {"cell": {"a": 4.377, "b": 14.406, "c": 11.413}, "sites": [["K", "4c", 0, 0.2514, 0.25], ["La", "4a", 0, 0, 0], ["Hg", "4c", 0, 0.5406, 0.25], ["Se", "4c", 0, 0.9242, 0.25], ["Se", "8f", 0, 0.3622, 0.5572]], "relaxed_in": "r²SCAN+rVV10", "starting_structure": "a calculated one from the Open Quantum Materials Database"}, "ground_state": {"method": "r²SCAN+rVV10", "program": "dft", "energy_above_hull_meV_per_atom": 16, "magnetic_order": "none"}, "notes_on_the_results": {"notes": ["Where the asymmetry is near 1, Vzz's sign and axis say little."]}, "run_times": {"this_property": ["r²SCAN+rVV10 single point with electric field gradients (12 atoms, 120 k-points): 49 s on 4 vCPUs (Intel Xeon)."]}}